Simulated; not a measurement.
{"formula": "CrTi(PO4)3", "space_group": "P1", "property": "electric field gradients and quadrupole couplings", "method": {"name": "r²SCAN+U (U = 1 eV on Cr and 1.4 eV on Ti)", "program": "dft", "known_error": "In our tests on 74 crystals, none a known magnet or with a U, 83 quadrupole couplings lay typically 10% from the measured ones, but small ones can be far off, and in four salts with nearly degenerate d orbitals Fe's Mössbauer splittings were mostly 1.6 to 3 times too large."}, "notes": ["The gradients are for atoms at rest. Vzz is the tensor's principal value of largest size. A coupling is the size of eQVzz/h, for the isotope's tabulated quadrupole moment Q (Stone, IAEA, INDC(NDS)-0833, 2021). A site's number counts its element's sites in the structure's order.", "The gradients are those of the magnetic state, whose order, uneven filling of the orbitals or slight distortion can give a site a gradient or an asymmetry that the structure's symmetry forbids. Where it makes a site's atoms differ, the largest is given. An NQR line leaves out the hyperfine field of that order, which would split it.", "The remaining notes are on the crystal's structure and ground state.", "r²SCAN+U can choose the wrong magnetic order, or give one to a crystal that really has none.", "With a U, an order of the d orbitals can distort a crystal far more than it really does."], "caution": "The crystal's structure or ground state is in some doubt; see the notes after the results.", "structure": {"cell": {"a": 8.417, "b": 8.418, "c": 8.579, "alpha": 60.66, "beta": 60.69, "gamma": 60.5}, "sites": [["Cr", "1a", 0, 0, 0], ["Cr", "1a", 0.4991, 0.5005, 0.5005], ["Ti", "1a", 0.2335, 0.2285, 0.3355], ["Ti", "1a", 0.7288, 0.7326, 0.8362], ["P", "1a", 0.1283, 0.8201, 0.6783], ["P", "1a", 0.3201, 0.6281, 0.1781], ["P", "1a", 0.3978, 0.1219, 0.6641], ["P", "1a", 0.6218, 0.898, 0.1644], ["P", "1a", 0.8345, 0.3846, 0.6714], ["P", "1a", 0.8854, 0.3344, 0.1713], ["O", "1a", 0.0137, 0.3742, 0.5], ["O", "1a", 0.0618, 0.2769, 0.2185], ["O", "1a", 0.0775, 0.8379, 0.8714], ["O", "1a", 0.139, 0.807, 0.1647], ["O", "1a", 0.1708, 0.9974, 0.5197], ["O", "1a", 0.2181, 0.0819, 0.8265], ["O", "1a", 0.2933, 0.4644, 0.1736], ["O", "1a", 0.3045, 0.6364, 0.6666], ["O", "1a", 0.338, 0.5761, 0.3717], ["O", "1a", 0.3884, 0.1754, 0.4716], ["O", "1a", 0.4119, 0.2944, 0.6717], ["O", "1a", 0.4501, 0.082, 0.1824], ["O", "1a", 0.4998, 0.6662, 0.0206], ["O", "1a", 0.5783, 0.7205, 0.3283], ["O", "1a", 0.5797, 0.9476, 0.684], ["O", "1a", 0.6638, 0.4216, 0.617], ["O", "1a", 0.6737, 0.8878, 0.9727], ["O", "1a", 0.6994, 0.3468, 0.3392], ["O", "1a", 0.7813, 0.5592, 0.7192], ["O", "1a", 0.7963, 0.9089, 0.1717], ["O", "1a", 0.8457, 0.1978, 0.839], ["O", "1a", 0.8763, 0.5143, 0.0002], ["O", "1a", 0.9189, 0.1655, 0.1161], ["O", "1a", 0.9626, 0.7968, 0.6734]], "relaxed_in": "r²SCAN+U (U = 1 eV on Cr and 1.4 eV on Ti)", "starting_structure": "a calculated one from the Materials Project"}, "values": {"sites": {"Cr1": {"Vzz_1e21_V_per_m2": 5.03, "asymmetry": 0.59, "isotope": "53Cr", "quadrupole_coupling_size_MHz": 18.3, "highest_NQR_line_MHz": 9.64}, "Cr2": {"Vzz_1e21_V_per_m2": 5.02, "asymmetry": 0.65, "isotope": "53Cr", "quadrupole_coupling_size_MHz": 18.2, "highest_NQR_line_MHz": 9.72}, "Ti1": {"Vzz_1e21_V_per_m2": 1.53, "asymmetry": 0.25, "Vzz_axis": "at 66° to its shortest bond (to O)", "isotope": "49Ti", "quadrupole_coupling_size_MHz": 9.16, "highest_NQR_line_MHz": 1.95}, "Ti2": {"Vzz_1e21_V_per_m2": 1.53, "asymmetry": 0.27, "Vzz_axis": "at 65° to its shortest bond (to O)", "isotope": "49Ti", "quadrupole_coupling_size_MHz": 9.15, "highest_NQR_line_MHz": 1.95}, "P1": {"Vzz_1e21_V_per_m2": 2.04, "asymmetry": 0.8}, "P2": {"Vzz_1e21_V_per_m2": 2.09, "asymmetry": 0.73}, "P3": {"Vzz_1e21_V_per_m2": -1.05, "asymmetry": 0.35}, "P4": {"Vzz_1e21_V_per_m2": -1.05, "asymmetry": 0.34}, "P5": {"Vzz_1e21_V_per_m2": 3.24, "asymmetry": 0.3}, "P6": {"Vzz_1e21_V_per_m2": 3.34, "asymmetry": 0.28}, "O1": {"Vzz_1e21_V_per_m2": 8.92, "asymmetry": 0.18, "isotope": "17O", "quadrupole_coupling_size_MHz": 5.52, "highest_NQR_line_MHz": 1.65}, "O2": {"Vzz_1e21_V_per_m2": 9.16, "asymmetry": 0.23, "isotope": "17O", "quadrupole_coupling_size_MHz": 5.67, "highest_NQR_line_MHz": 1.68}, "O3": {"Vzz_1e21_V_per_m2": 9.86, "asymmetry": 0.27, "isotope": "17O", "quadrupole_coupling_size_MHz": 6.1, "highest_NQR_line_MHz": 1.81}, "O4": {"Vzz_1e21_V_per_m2": 10.4, "asymmetry": 0.48, "isotope": "17O", "quadrupole_coupling_size_MHz": 6.46, "highest_NQR_line_MHz": 1.86}, "O5": {"Vzz_1e21_V_per_m2": 9.65, "asymmetry": 0.13, "isotope": "17O", "quadrupole_coupling_size_MHz": 5.97, "highest_NQR_line_MHz": 1.79}, "O6": {"Vzz_1e21_V_per_m2": 11.5, "asymmetry": 0.23, "isotope": "17O", "quadrupole_coupling_size_MHz": 7.09, "highest_NQR_line_MHz": 2.1}, "O7": {"Vzz_1e21_V_per_m2": 8.98, "asymmetry": 0.19, "isotope": "17O", "quadrupole_coupling_size_MHz": 5.56, "highest_NQR_line_MHz": 1.66}, "O8": {"Vzz_1e21_V_per_m2": 10.4, "asymmetry": 0.45, "isotope": "17O", "quadrupole_coupling_size_MHz": 6.42, "highest_NQR_line_MHz": 1.86}, "O9": {"Vzz_1e21_V_per_m2": 9.84, "asymmetry": 0.26, "isotope": "17O", "quadrupole_coupling_size_MHz": 6.09, "highest_NQR_line_MHz": 1.8}, "O10": {"Vzz_1e21_V_per_m2": 9.05, "asymmetry": 0.05, "isotope": "17O", "quadrupole_coupling_size_MHz": 5.6, "highest_NQR_line_MHz": 1.68}, "O11": {"Vzz_1e21_V_per_m2": 9.71, "asymmetry": 0.29, "isotope": "17O", "quadrupole_coupling_size_MHz": 6.01, "highest_NQR_line_MHz": 1.77}, "O12": {"Vzz_1e21_V_per_m2": 8.92, "asymmetry": 0.08, "isotope": "17O", "quadrupole_coupling_size_MHz": 5.52, "highest_NQR_line_MHz": 1.65}, "O13": {"Vzz_1e21_V_per_m2": 9.65, "asymmetry": 0.13, "isotope": "17O", "quadrupole_coupling_size_MHz": 5.97, "highest_NQR_line_MHz": 1.79}, "O14": {"Vzz_1e21_V_per_m2": 11.5, "asymmetry": 0.21, "isotope": "17O", "quadrupole_coupling_size_MHz": 7.09, "highest_NQR_line_MHz": 2.11}, "O15": {"Vzz_1e21_V_per_m2": 8.94, "asymmetry": 0.09, "isotope": "17O", "quadrupole_coupling_size_MHz": 5.53, "highest_NQR_line_MHz": 1.66}, "O16": {"Vzz_1e21_V_per_m2": 9.23, "asymmetry": 0.15, "isotope": "17O", "quadrupole_coupling_size_MHz": 5.71, "highest_NQR_line_MHz": 1.71}, "O17": {"Vzz_1e21_V_per_m2": 9.07, "asymmetry": 0.04, "isotope": "17O", "quadrupole_coupling_size_MHz": 5.61, "highest_NQR_line_MHz": 1.68}, "O18": {"Vzz_1e21_V_per_m2": 10.8, "asymmetry": 0.3, "isotope": "17O", "quadrupole_coupling_size_MHz": 6.7, "highest_NQR_line_MHz": 1.97}, "O19": {"Vzz_1e21_V_per_m2": 9.19, "asymmetry": 0.22, "isotope": "17O", "quadrupole_coupling_size_MHz": 5.69, "highest_NQR_line_MHz": 1.69}, "O20": {"Vzz_1e21_V_per_m2": 9.7, "asymmetry": 0.28, "isotope": "17O", "quadrupole_coupling_size_MHz": 6.01, "highest_NQR_line_MHz": 1.78}, "O21": {"Vzz_1e21_V_per_m2": 10.8, "asymmetry": 0.3, "isotope": "17O", "quadrupole_coupling_size_MHz": 6.68, "highest_NQR_line_MHz": 1.97}, "O22": {"Vzz_1e21_V_per_m2": 8.89, "asymmetry": 0.18, "isotope": "17O", "quadrupole_coupling_size_MHz": 5.51, "highest_NQR_line_MHz": 1.64}, "O23": {"Vzz_1e21_V_per_m2": 9.16, "asymmetry": 0.16, "isotope": "17O", "quadrupole_coupling_size_MHz": 5.67, "highest_NQR_line_MHz": 1.69}, "O24": {"Vzz_1e21_V_per_m2": 8.95, "asymmetry": 0.17, "isotope": "17O", "quadrupole_coupling_size_MHz": 5.54, "highest_NQR_line_MHz": 1.65}}}, "ground_state": {"method": "r²SCAN+U", "program": "dft", "energy_above_hull_meV_per_atom": 78, "magnetic_order": "ferromagnetic"}, "notes_on_the_results": {"notes": ["The remaining notes are on the crystal's structure and ground state.", "The crystal's structure is within 0.1 Å of space group Cc.", "The crystal's relaxation began in space group R3c with 34 atoms in the primitive cell, and didn't keep that symmetry.", "The electrons with a U may settle in several states, and this is the lowest that a search found in this cell.", "In our tests on oxides of tetravalent or pentavalent Cr, so narrow a gap in r²SCAN with a U was typically a quarter of HSE06's. So it may be several times too narrow, though the only one that we could set against measurement was too wide."]}, "run_times": {"this_property": ["r²SCAN+U single point with electric field gradients (68 atoms, 108 k-points, spin-polarised): 8.6 min on 32 vCPUs (AMD EPYC)."]}}